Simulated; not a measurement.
{"formula": "Fe2Ni5Ga", "space_group": "Fmmm", "property": "magnetic moments under pressure", "method": {"name": "r²SCAN, from cells of slightly less and more volume with the shape and atoms relaxed, at 0 K", "program": "dft", "known_error": "In our tests of r²SCAN on three strongly magnetic metals, the net moment's fall with pressure was within 12% of the measured one in two of them, but three times too small in YFe₂, and in 29 crystals whose d ln m/d ln V was 1 or more, another meta-GGA found no magnetic order in half, and typically differed by a factor of two in the rest."}, "notes": ["The remaining notes are on the crystal's structure and ground state.", "r²SCAN puts the magnetic metals Cr, Fe and Co too low in energy beside many of their compounds, so one that has been made can seem unstable, most of all where that element is among its competing phases.", "r²SCAN can give a metal moments that are too large, or that the real one lacks, and can choose the wrong order."], "values": {"log_moment_slope_with_log_volume": 0.64, "hydrostatic_bulk_modulus_GPa": 196}, "structure": {"cell": {"a": 5.04, "b": 6.927, "c": 10.237}, "sites": [["Fe", "8i", 0, 0, 0.2454], ["Ni", "4a", 0, 0, 0], ["Ni", "16j", 0.25, 0.25, 0.1254], ["Ga", "4b", 0, 0, 0.5]], "relaxed_in": "r²SCAN", "starting_structure": "a calculated one from the Alexandria database"}, "ground_state": {"method": "r²SCAN", "program": "dft", "energy_above_hull_meV_per_atom": 30, "magnetic_order": "ferromagnetic"}, "notes_on_the_results": {"notes": ["With 2% less and more volume (steps of 0.02 in ln V), and the shape and atoms relaxed, in the same magnetic order, the pressure changes by +4.10 and −3.72 GPa, which is a bulk modulus of 196 GPa. Each 1% of volume changes a by 0.35%, b by 0.28% and c by 0.37%.", "The integral of the spin density's size, which is 1.23 μB per atom, changes by −1.25% when squeezed and by +1.30% when stretched, so d ln m/d ln V is 0.64. The net moment changes by −0.089 and +0.094 μB per formula unit."]}, "run_times": {"this_property": ["r²SCAN relaxation in a fixed cell, 8 runs (8 atoms, 1,024 k-points, spin-polarised): from 9 s (1 step) to 40 s (3 steps) on 16 vCPUs, summing to 2.5 min."]}}